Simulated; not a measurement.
{"formula": "Y8Au3Te4Se", "space_group": "R-3m", "property": "optical response and colour of a metal", "method": {"name": "r²SCAN+rVV10", "program": "dft", "known_error": "In our tests on 21 metals, its reflectance near 633 nm missed the measured one by 4 percentage points in the median, but by 19 to 28 in copper, TiN and AuAl₂, and in an earlier test by 38 in VN."}, "notes": ["The spectrum is that of independent particles, without local fields or spin–orbit coupling. The free electrons' damping isn't calculated, but taken as 0.1 eV. The transitions between bands are smeared by 0.1 eV, and their lifetimes, which would smooth peaks and dips, are left out.", "A reflectance is a flat surface's at normal incidence, and the colour is that of its mirror reflection in daylight. They and ε are means over polarisations. The film is free-standing and has that mean ε, and the sunlight is AM1.5G. The sphere is far smaller than the wavelength, and a value for a range is a mean over photon energy. The dip is the lowest clear local minimum from 390 to 750 nm, and its place is only rough.", "The lowest plasmon is taken as the first energy at which ε₁ rises through zero with an ε₂ under 2, or under 5 if that zero is sharp. The strongest peak of energy loss can lie far higher. Over 8 eV ε₁ often grazes zero, so the plasmon can be many eV wide, and another zero could have counted. Its energy hasn't been tested against measurement."], "structure": {"cell": {"a": 8.358, "c": 21.624}, "sites": [["Y", "6c", 0, 0, 0.2415], ["Y", "18h", 0.1649, 0.8351, 0.0908], ["Au", "9d", 0.5, 0, 0.5], ["Te", "3a", 0, 0, 0], ["Te", "9e", 0.5, 0, 0], ["Se", "3b", 0, 0, 0.5]], "relaxed_in": "r²SCAN+rVV10", "starting_structure": "a calculated one from the Alexandria database"}, "values": {"unscreened_plasma_energy_of_free_electrons_eV": 2.19, "least_unscreened_plasma_energy_over_polarisations_eV": 2.01, "polarisation_of_plasmon_and_onset": "along c", "lowest_plasmon_eV": 14.49, "interband_onset_eV": null, "reflectance_percent": {"450 nm": 28, "550 nm": 29, "633 nm": 25, "650 nm": 25}, "permittivity_at_633_nm": {"ε1": 3.1, "ε2": 5.4}, "dip_in_reflectance": {"wavelength_nm": 630, "reflectance_percent": 25}, "interband_ε2": {"0.5 eV": 66, "0.75 eV": 29, "1 eV": 18, "1.25 eV": 10, "1.5 eV": 7.8, "2 eV": 5.4, "3 eV": 7.0, "5 eV": 6.5}, "colour_CIELAB": {"L*": 60, "a*": -5, "b*": 0, "C*": 5}, "sunlight_absorbed_by_an_opaque_piece_percent": 56, "daylight_through_a_10_nm_film_percent": 53, "width_of_hyperbolic_range_eV": 0.0, "absorption_of_a_small_sphere_in_water_um2_per_um3": {"400 to 700 nm": 17, "700 to 1350 nm": 15}, "mean_interband_ε2_from_800_to_2500_nm": 22}, "ground_state": {"method": "r²SCAN+rVV10", "program": "dft", "energy_above_hull_meV_per_atom": 55, "magnetic_order": "none"}, "notes_on_the_results": {"notes": ["The free electrons' plasma energy is 2.19 eV (2.0 across c and 2.5 along c). The plasmon is given for light polarised along c, where the crystal conducts best. That polarisation's ε₁ first rises through zero at 1.60 eV, but with an ε₂ of 5.5 that is too damped to count as a plasmon. The lowest zero that is sharp, or has little loss, is the plasmon at 14.49 eV.", "Up to 8 eV, the mean ε₂ of the transitions between bands has local peaks of 9.5 at 3.8 eV and 8.1 at 5.6 eV. For light polarised along c, the ε₂ of the transitions between bands is already over 1 at 0.3 eV, the lowest energy that is looked at, so no onset is given. A clear window, in which it stays under 1 just above the plasmon, is looked for only where the plasmon lies under 5 eV.", "Between 0.5 and 5 eV, a small sphere of it in water absorbs with its most prominent peak at 1.67 eV, where its cross-section for each volume is 23 μm² per μm³ and ε is −1.4 + 6.5i for the polarisation that absorbs most. By 5 eV that cross-section has risen further, to 43. The sphere's plasmon needs ε₁ near −3.5 and a small ε₂.", "From 5.82 eV to 6.44 eV, ε₁ is negative for one polarisation and positive for another, and that is the widest of several such stretches. But to count as hyperbolic it has to be larger in size than ε₂ in both, and no such range is 0.05 eV wide. Within that stretch it comes nearest at 6.08 eV, where ε is −0.55 + 6.7i across c and 1.8 + 8.9i along c."]}, "run_times": {"this_property": ["r²SCAN+rVV10 single point with independent-particle optics (16 atoms, 162 k-points, 81-point k-mesh for the optics, 273 bands, k·p interpolation between the k-points): 41 s on 16 vCPUs (AMD EPYC)."]}}